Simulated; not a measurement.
{"formula": "C7H8ClNO3S", "space_group": "Cc", "property": "Bader charges", "method": {"name": "r²SCAN+rVV10, with Bader's analysis of the density", "program": "our DFT code", "known_error": "In our tests on over 100 crystals, our DFT code's and VASP's mean charges of an element differed by 0.01 e in the median, and by about 0.3 e at most, in perchlorates, where our DFT code's match a calculation with all the electrons."}, "notes": ["Sites are numbered by element in the order of the structure's list, and are given only where an element's atoms differ by 0.05 e or more.", "A Bader charge is not an oxidation state: in a salt it's usually smaller, and in an alloy it also counts how the atoms share the space.", "Our own script averages the atoms' charges, and gives any maximum of the density on a bond between two like atoms of a non-metal or metalloid to those atoms.", "The remaining notes are on the crystal's structure and ground state.", "In a crystal of molecules, the gap in r²SCAN+rVV10 was typically 35 to 45% narrower than by G₀W₀ in our tests."], "values": {"mean_charges_e": {"C": 0.04, "H": 0.24, "O": -1.4, "N": -1.2, "S": 3.46, "Cl": -0.25}, "charges_of_unlike_sites_e": {"C1": -0.01, "C2": -0.16, "C3": 0.04, "C4": 0.02, "C5": 0.05, "C6": 0.31, "C7": 0.04, "H1": 0.1, "H2": 0.05, "H3": 0.53, "H4": 0.09, "H5": 0.52, "H6": 0.03, "H7": 0.53, "H8": 0.04}, "mean_basin_volumes_Å3": {"C": 10.2, "H": 5.0, "O": 15.9, "N": 12.2, "S": 4.8, "Cl": 30.4}}, "structure": {"cell": {"a": 7.094, "b": 31.432, "c": 4.901, "beta": 129.98}, "sites": [["C", "4a", 0, 0.0562, 0], ["C", "4a", 0.0346, 0.3436, 0.8816], ["C", "4a", 0.0549, 0.3815, 0.7573], ["C", "4a", 0.173, 0.1287, 0.2672], ["C", "4a", 0.1877, 0.0905, 0.1367], ["C", "4a", 0.3412, 0.1613, 0.3859], ["C", "4a", 0.3839, 0.0864, 0.1375], ["H", "4a", 0.0236, 0.1337, 0.2707], ["H", "4a", 0.0832, 0.0276, 0.1639], ["H", "4a", 0.1506, 0.1983, 0.4816], ["H", "4a", 0.2056, 0.3857, 0.7559], ["H", "4a", 0.288, 0.2273, 0.366], ["H", "4a", 0.3528, 0.4333, 0.4983], ["H", "4a", 0.4519, 0.2076, 0.7726], ["H", "4a", 0.4183, 0.453, 0.2289], ["O", "4a", 0.1086, 0.2724, 0.7034], ["O", "4a", 0.3126, 0.2839, 0.3289], ["O", "4a", 0.4497, 0.323, 1.0523], ["N", "4a", 0.3065, 0.2005, 0.5057], ["S", "4a", 0.2466, 0.302, 1.003], ["Cl", "4a", 0.4193, 0.0398, 0.9822]], "relaxed_in": "r²SCAN+rVV10", "starting_structure": "a measured one from the Crystallography Open Database"}, "ground_state": {"method": "r²SCAN+rVV10", "program": "our DFT code", "energy_above_hull_meV_per_atom": 217, "magnetic_order": "none"}, "run_times": {"this_property": ["Our DFT code, r²SCAN+rVV10 single point with Bader charges (42 atoms, 108 k-points): 39 s on 16 vCPUs (AMD EPYC)."]}}